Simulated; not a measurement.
{"material": "amorphous Si₀.₈Zn₀.₂O₁.₈ on monolayer WSe₂", "family": "amorphous insulators on monolayer channels", "design": {"channel": "WSe2", "host": "Si", "guest": "Zn", "share": 0.2, "nitrogen": 0}, "what": "one cell of amorphous Si₀.₈Zn₀.₂O₁.₈", "formula": "Zn8O72Si32", "method": "Quenched from the melt with the learned potential PET-MAD, which also gave the vibrations, and relaxed with its cell in r²SCAN (our DFT code). The gap with vibrations is from one snapshot, so its difference from the gap at rest is noisy. A gap is at Γ. It passes over one filled level for every 20 anions, and up to as many empty ones that are spread over fewer than ten atoms. The optical permittivity is from r²SCAN in VASP.", "check_against_measurements": {"summary": "This method failed its check, against 20 barriers for holes by photoemission on MoS₂ and WS₂ of one or more layers. A change of insulator was 1.31 eV off (root mean square), where 0.5 was allowed and predicting no change gives 1.28. The values were 1.0 eV off, and the worst, one each of TiO₂ and ZnO, 2.5 eV. Three changes of channel on silica were 0.95 eV off, against 0.57. Six conduction edges by internal photoemission were from 0.4 eV too low to 1.4 eV too high. These figures are from before hydrogen was tethered to the anions in the melt. The channel's gap, which the barrier for electrons subtracts, is unchecked, as are the density, the permittivity and the bonds.", "properties": {}}, "caveats": ["By our own rule, a cell is partly crystallised if its cations' strongest Bragg peak is over half a perfect crystal's. Glassy ones have 0.15 to 0.4 of it, and some lie between.", "The hybrid's gaps of these glasses can miss those of real films by about 2 eV either way. Silica's is 9.9 eV against a measured 8.9 (Afanas'ev and Stesmans, 2000)."], "quench_ps": 13.8, "partly_crystallised": false, "density_g_cm3": 2.479, "optical_permittivity_zz": 2.223, "gap_ev": {"r2scan": 4.468, "hse06": 5.678, "dielectric_dependent_pbe0": 8.509, "dielectric_dependent_pbe0_with_vibrations": 8.236}, "cations": {"Si": {"anions_around": 4.0, "median_bond_angstrom": 1.622}, "Zn": {"anions_around": 3.5, "median_bond_angstrom": 1.929}}, "largest_force_left_ev_angstrom": 0.051, "structure_from_learned_potential": {"lattice_angstrom": [[12.028, 0.0, 0.0], [0.0, 12.028, 0.0], [0.0, 0.0, 12.028]], "sites_fractional": [["Zn", 0.1088, 0.5848, 0.6461], ["Si", 0.7478, 0.5707, 0.4004], ["O", 0.084, 0.0062, 0.047], ["Si", 0.8226, 0.6363, 0.6999], ["O", 0.8213, 0.126, 0.6451], ["O", 0.7176, 0.5716, 0.7531], ["Zn", 0.4304, 0.3685, 0.3731], ["Si", 0.027, 0.2579, 0.2665], ["Zn", 0.2107, 0.9949, 0.3112], ["O", 0.3256, 0.7541, 0.7109], ["Si", 0.0998, 0.6032, 0.3922], ["O", 0.8711, 0.4409, 0.1126], ["O", 0.1034, 0.7595, 0.7603], ["O", 0.2668, 0.3242, 0.0347], ["O", 0.3672, 0.9541, 0.0621], ["O", 0.1513, 0.5154, 0.7734], ["O", 0.742, 0.3018, 0.1663], ["O", 0.9154, 0.8567, 0.484], ["O", 0.3498, 0.9068, 0.2926], ["Zn", 0.3675, 0.8218, 0.1605], ["O", 0.6267, 0.0264, 0.6117], ["O", 0.94, 0.0692, 0.8939], ["O", 0.5183, 0.6605, 0.745], ["Si", 0.4907, 0.6229, 0.4297], ["O", 0.8, 0.6927, 0.3814], ["Si", 0.447, 0.7281, 0.6545], ["O", 0.1927, 0.7757, 0.1222], ["O", 0.1886, 0.5593, 0.1571], ["O", 0.6214, 0.5901, 0.4435], ["O", 0.0166, 0.2018, 0.5696], ["O", 0.8691, 0.2579, 0.9794], ["Si", 0.2508, 0.6526, 0.0823], ["Zn", 0.5572, 0.029, 0.8401], ["Si", 0.9703, 0.9714, 0.9794], ["O", 0.2203, 0.2888, 0.5582], ["O", 0.4145, 0.2432, 0.4521], ["Si", 0.5615, 0.3888, 0.9414], ["Si", 0.2517, 0.9685, 0.551], ["O", 0.2315, 0.6203, 0.9524], ["Si", 0.5941, 0.9184, 0.5403], ["Si", 0.7926, 0.3425, 0.0459], ["Zn", 0.2896, 0.5078, 0.2724], ["O", 0.0731, 0.6595, 0.5163], ["O", 0.0023, 0.5426, 0.3244], ["O", 0.2113, 0.5336, 0.4045], ["O", 0.0838, 0.3207, 0.1616], ["Si", 0.3805, 0.3117, 0.108], ["O", 0.6275, 0.2377, 0.6592], ["O", 0.4334, 0.6427, 0.5509], ["Si", 0.314, 0.0851, 0.0906], ["Si", 0.3396, 0.2216, 0.5585], ["O", 0.6996, 0.8624, 0.4836], ["O", 0.6933, 0.38, 0.9678], ["O", 0.311, 0.0879, 0.5653], ["Si", 0.0129, 0.0144, 0.164], ["Si", 0.3277, 0.9675, 0.9266], ["O", 0.1536, 0.9679, 0.4573], ["Si", 0.9057, 0.4474, 0.5729], ["Si", 0.2221, 0.8274, 0.7558], ["O", 0.0206, 0.6329, 0.915], ["Si", 0.692, 0.1209, 0.6821], ["O", 0.8814, 0.7249, 0.781], ["O", 0.85, 0.336, 0.6197], ["O", 0.4079, 0.2633, 0.6689], ["O", 0.9608, 0.2444, 0.777], ["O", 0.515, 0.952, 0.436], ["O", 0.0015, 0.1278, 0.2343], ["O", 0.9191, 0.5427, 0.6698], ["O", 0.4843, 0.3733, 0.0484], ["O", 0.984, 0.7147, 0.1485], ["Si", 0.9962, 0.7446, 0.8464], ["Si", 0.5849, 0.5474, 0.7647], ["O", 0.3587, 0.3642, 0.2279], ["O", 0.4309, 0.959, 0.8451], ["O", 0.3332, 0.8685, 0.5065], ["O", 0.6864, 0.0897, 0.8125], ["O", 0.5488, 0.4423, 0.6847], ["Si", 0.0961, 0.2937, 0.5089], ["O", 0.2784, 0.0902, 0.9569], ["Si", 0.8078, 0.7831, 0.4842], ["Si", 0.1279, 0.55, 0.8986], ["O", 0.4098, 0.1785, 0.1096], ["Si", 0.4181, 0.8659, 0.4003], ["O", 0.4379, 0.5243, 0.3575], ["Si", 0.9133, 0.2224, 0.6536], ["O", 0.5278, 0.2974, 0.847], ["O", 0.524, 0.8351, 0.6223], ["O", 0.0811, 0.2317, 0.9601], ["O", 0.2395, 0.8774, 0.8802], ["Si", 0.0826, 0.7783, 0.2051], ["O", 0.093, 0.4465, 0.9801], ["O", 0.1199, 0.7321, 0.3295], ["Si", 0.8193, 0.3926, 0.2342], ["O", 0.4709, 0.7447, 0.3704], ["O", 0.103, 0.2647, 0.377], ["O", 0.7483, 0.4887, 0.2922], ["O", 0.978, 0.8548, 0.9181], ["Zn", 0.0629, 0.826, 0.4628], ["O", 0.0625, 0.9126, 0.2412], ["O", 0.819, 0.4971, 0.4869], ["Si", 0.9639, 0.2014, 0.9027], ["O", 0.9117, 0.3217, 0.3009], ["O", 0.2284, 0.0893, 0.1902], ["Si", 0.5268, 0.3104, 0.7113], ["O", 0.8976, 0.9782, 0.0972], ["O", 0.7851, 0.7047, 0.5934], ["O", 0.0333, 0.4143, 0.5351], ["Zn", 0.0095, 0.5582, 0.1656], ["O", 0.3786, 0.6757, 0.1118], ["O", 0.5509, 0.5116, 0.8897], ["Si", 0.1333, 0.3305, 0.0351], ["O", 0.202, 0.9286, 0.6691]]}, "structure_after_r2scan": {"lattice_angstrom": [[11.929, -0.065, 0.275], [-0.065, 11.878, -0.382], [0.275, -0.382, 12.185]], "sites_fractional": [["Zn", 0.1155, 0.5895, 0.6398], ["Si", 0.7536, 0.5623, 0.4134], ["O", 0.0854, 0.0146, 0.0553], ["Si", 0.8179, 0.6511, 0.7104], ["O", 0.8148, 0.1313, 0.6211], ["O", 0.7136, 0.5819, 0.7616], ["Zn", 0.4086, 0.3612, 0.36], ["Si", 0.0312, 0.2674, 0.2589], ["Zn", 0.2123, 0.9912, 0.3226], ["O", 0.3185, 0.7512, 0.7044], ["Si", 0.1094, 0.6093, 0.3879], ["O", 0.8707, 0.4447, 0.1097], ["O", 0.0996, 0.7599, 0.7623], ["O", 0.2707, 0.3144, 0.0231], ["O", 0.371, 0.9416, 0.0661], ["O", 0.1577, 0.5166, 0.7584], ["O", 0.7415, 0.2999, 0.1505], ["O", 0.9169, 0.8627, 0.5071], ["O", 0.3507, 0.8947, 0.2989], ["Zn", 0.3582, 0.812, 0.1611], ["O", 0.6175, 0.0235, 0.6172], ["O", 0.9345, 0.0571, 0.9048], ["O", 0.5109, 0.6675, 0.7501], ["Si", 0.4946, 0.6139, 0.4324], ["O", 0.8189, 0.6811, 0.4054], ["Si", 0.4443, 0.722, 0.6546], ["O", 0.1848, 0.7696, 0.121], ["O", 0.1665, 0.5471, 0.1456], ["O", 0.6262, 0.5934, 0.4533], ["O", 0.0112, 0.2082, 0.5459], ["O", 0.8713, 0.2669, 0.9571], ["Si", 0.2342, 0.6397, 0.08], ["Zn", 0.5677, 0.0309, 0.8362], ["Si", 0.9716, 0.9718, 0.9926], ["O", 0.2157, 0.295, 0.551], ["O", 0.4063, 0.2403, 0.4424], ["Si", 0.5615, 0.3962, 0.9366], ["Si", 0.2492, 0.9721, 0.559], ["O", 0.2328, 0.6138, 0.9479], ["Si", 0.5907, 0.9135, 0.5391], ["Si", 0.7926, 0.3483, 0.0342], ["Zn", 0.3171, 0.5353, 0.25], ["O", 0.0872, 0.6663, 0.5163], ["O", 0.0082, 0.541, 0.3328], ["O", 0.2291, 0.5527, 0.3825], ["O", 0.0812, 0.3143, 0.1445], ["Si", 0.3783, 0.3106, 0.1004], ["O", 0.6215, 0.2422, 0.6453], ["O", 0.4314, 0.6288, 0.5536], ["Si", 0.3215, 0.0778, 0.1006], ["Si", 0.3352, 0.2276, 0.5541], ["O", 0.7007, 0.8581, 0.4817], ["O", 0.6936, 0.3897, 0.9636], ["O", 0.3084, 0.094, 0.5725], ["Si", 0.0139, 0.0168, 0.1739], ["Si", 0.3384, 0.9571, 0.9325], ["O", 0.1524, 0.9714, 0.4689], ["Si", 0.9044, 0.4522, 0.5811], ["Si", 0.2186, 0.83, 0.756], ["O", 0.021, 0.6237, 0.909], ["Si", 0.6874, 0.129, 0.6716], ["O", 0.8765, 0.7339, 0.8004], ["O", 0.8626, 0.3452, 0.6465], ["O", 0.4019, 0.2784, 0.6609], ["O", 0.9698, 0.2063, 0.7612], ["O", 0.5157, 0.9459, 0.4381], ["O", 0.0067, 0.1324, 0.2469], ["O", 0.9177, 0.5621, 0.6669], ["O", 0.4844, 0.3745, 0.0437], ["O", 0.9717, 0.7138, 0.1629], ["Si", 0.9963, 0.7404, 0.8553], ["Si", 0.5799, 0.5566, 0.7706], ["O", 0.347, 0.3716, 0.2177], ["O", 0.4482, 0.9463, 0.8542], ["O", 0.329, 0.8682, 0.51], ["O", 0.6873, 0.1119, 0.8021], ["O", 0.5487, 0.4509, 0.6854], ["Si", 0.0958, 0.3036, 0.4976], ["O", 0.2891, 0.0811, 0.9699], ["Si", 0.8102, 0.7846, 0.5009], ["Si", 0.1315, 0.542, 0.8865], ["O", 0.4138, 0.1791, 0.1127], ["Si", 0.4169, 0.858, 0.4035], ["O", 0.4536, 0.5133, 0.3513], ["Si", 0.9154, 0.2195, 0.6444], ["O", 0.5261, 0.3058, 0.8376], ["O", 0.5196, 0.8288, 0.6172], ["O", 0.0845, 0.2189, 0.9432], ["O", 0.2439, 0.8744, 0.881], ["Si", 0.0748, 0.7792, 0.2111], ["O", 0.1014, 0.4321, 0.956], ["O", 0.117, 0.7394, 0.3297], ["Si", 0.817, 0.3889, 0.2259], ["O", 0.4698, 0.7337, 0.3771], ["O", 0.1081, 0.2885, 0.3645], ["O", 0.7507, 0.4847, 0.2986], ["O", 0.9886, 0.8472, 0.9405], ["Zn", 0.0639, 0.8281, 0.4758], ["O", 0.0613, 0.9171, 0.246], ["O", 0.8109, 0.4817, 0.4977], ["Si", 0.9657, 0.189, 0.8906], ["O", 0.9095, 0.3248, 0.2889], ["O", 0.2377, 0.081, 0.2043], ["Si", 0.5225, 0.3189, 0.7047], ["O", 0.8975, 0.9794, 0.1114], ["O", 0.7765, 0.7228, 0.6146], ["O", 0.0342, 0.4251, 0.5356], ["Zn", 0.0007, 0.5561, 0.1767], ["O", 0.3592, 0.6519, 0.1302], ["O", 0.5467, 0.5211, 0.8942], ["Si", 0.1363, 0.3225, 0.0189], ["O", 0.2008, 0.9337, 0.678]]}, "run_times": ["r²SCAN and HSE06 on the channel in our DFT code, 2 runs (3 to 12 atoms): 24 to 45 s each on 16 vCPUs (AMD EPYC, Intel Xeon).", "melt, quench and vibrations of the glass with PET-MAD, 6 runs (112 atoms): 1,899 to 2,480 s each on 4 vCPUs (AMD EPYC).", "r²SCAN relaxation of the glass in our DFT code, 6 runs (112 atoms): 128 to 332 s each on 16 vCPUs (AMD EPYC).", "levels of the glass in our DFT code, once with HSE06 and twice with dielectric-dependent PBE0, 6 runs (112 atoms): 210 to 525 s each on 16 vCPUs (AMD EPYC, Intel Xeon).", "melt and quench of the film with PET-MAD, 16 runs (152 atoms): 908 to 1,952 s each on 4 vCPUs (AMD EPYC, Intel Xeon).", "relaxation of the sheet on the film with PET-MAD and D3, 16 runs (188 atoms): 293 to 1,693 s each on 4 vCPUs (AMD EPYC, Intel Xeon).", "r²SCAN+rVV10 relaxation of the stack in our DFT code, 16 runs (188 atoms): 81 to 198 s each on 16 vCPUs (AMD EPYC, Intel Xeon)."]}